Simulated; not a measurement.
{"formula": "SiC", "space_group": "F-43m", "property": "a dopant's or impurity's charge states, levels and formation energy", "of": {"defect": "La on C's site"}, "series": ["Guests on C's site in SiC (F-43m)", "La on C's site in different crystals"], "results": {"r²SCAN": {"method": {"name": "r²SCAN supercell at one k-point, searched from several starting structures in PBEsol, corrected for its size, and set against HSE06's band edges, with the energies of the states that are stable or nearly so from a larger supercell of 144 atoms", "program": "VASP 6.6.1 for the supercells and the alignment of the band edges, and our DFT code for the host's permittivities, gap in HSE06 and competing phases, with our own scripts for the search, the relaxations and the size correction", "known_error": "As it's run here, 23 levels of single acceptors were 0.20 eV from measured ones on average, or 48% of their mean depth, and mostly too deep. It gave no value for 1 more, which may be the harder ones. The tests of the method as it's run here weren't blind: the calculation, and our rules for which values count, were refined after results on those cases had been seen, though nothing was fitted to them. With earlier builds and no larger supercell, a blind test missed our pass mark on 15 acceptors, whose depths were 0.20 eV from measured ones on average (75% of the mean depth), and mostly too large. Formation energies were checked only for 8 interstitial 3d metals in Si, and were 0.43 eV (16%) from measured ones on average, and mostly too low.", "formation_energies": "They are VASP's, all lowered by 0.03 eV, which is our DFT code's difference from it on single points at a charge of +2, each with its own elements. That is because VASP's PAW files here are lighter. At a charge of +5 the shifted energy still lies about 0.13 eV above our DFT code's."}, "values": {"host_band_gap_in_HSE06_eV": 2.23, "stable_charges": [5, 4, 3, 2, 1, 0], "transition_levels": [{"charges": "+5/+4", "above_valence_band_eV": 0.06, "below_conduction_band_eV": 2.17}, {"charges": "+4/+3", "above_valence_band_eV": 0.46, "below_conduction_band_eV": 1.77}, {"charges": "+3/+2", "above_valence_band_eV": 1.01, "below_conduction_band_eV": 1.21}, {"charges": "+2/+1", "above_valence_band_eV": 1.86, "below_conduction_band_eV": 0.37}, {"charges": "+1/0", "above_valence_band_eV": 1.9, "below_conduction_band_eV": 0.32, "kind": "probably a shallow donor"}], "formation_energy_with_fermi_level_at_valence_band_top_eV": {"+5": 7.55, "+4": 7.6, "+3": 8.06, "+2": 9.07, "+1": 10.93, "0": 12.83}, "formation_energy_with_fermi_level_in_mid_gap_eV": 11.3, "growth_for_these_energies": {"favours_the_defect": "most", "chemical_potentials_from_elements_at_0_K_eV": {"La": -1.03, "C": -0.01}, "in_equilibrium_with": ["solid LaC₄ from our own calculations", "solid La₃Si₄ from Alexandria"]}, "unpaired_electrons": {"+5": 0, "+4": 1, "+3": 0, "+2": 1, "+1": 0, "0": 1}}, "bader_charges": {"method": "Bader's partition of r²SCAN's density in our DFT code, on VASP's structures and spins, in units of e. They are usually much smaller than formal charges.", "by_the_cell's_charge": {"+5": {"guest": 1.78, "atom_that_it_replaces": -2.89, "nearest_neighbours": [{"element": "Si", "count": 4, "mean_charge": 2.57, "in_the_perfect_crystal": 2.89}, {"element": "C", "count": 8, "mean_charge": -2.87, "in_the_perfect_crystal": -2.89}]}, "+4": {"guest": 1.57, "atom_that_it_replaces": -2.89, "nearest_neighbours": [{"element": "Si", "count": 6, "mean_charge": 2.6, "in_the_perfect_crystal": 2.89}, {"element": "C", "count": 7, "mean_charge": -2.88, "in_the_perfect_crystal": -2.89}]}, "+3": {"guest": 1.34, "atom_that_it_replaces": -2.89, "nearest_neighbours": [{"element": "Si", "count": 6, "mean_charge": 2.49, "in_the_perfect_crystal": 2.89}, {"element": "C", "count": 4, "mean_charge": -2.86, "in_the_perfect_crystal": -2.89}]}, "+2": {"guest": 1.21, "atom_that_it_replaces": -2.89, "nearest_neighbours": [{"element": "Si", "count": 6, "mean_charge": 2.43, "in_the_perfect_crystal": 2.89}, {"element": "C", "count": 5, "mean_charge": -2.87, "in_the_perfect_crystal": -2.89}]}, "+1": {"guest": 1.07, "atom_that_it_replaces": -2.89, "nearest_neighbours": [{"element": "Si", "count": 5, "mean_charge": 2.28, "in_the_perfect_crystal": 2.89}, {"element": "C", "count": 5, "mean_charge": -2.88, "in_the_perfect_crystal": -2.89}]}, "0": {"guest": 1.03, "atom_that_it_replaces": -2.89, "nearest_neighbours": [{"element": "Si", "count": 5, "mean_charge": 2.18, "in_the_perfect_crystal": 2.89}, {"element": "C", "count": 5, "mean_charge": -2.9, "in_the_perfect_crystal": -2.89}]}}}, "second_code": {"method": "Our DFT code repeated the stable states in r²SCAN as single points on VASP's structures and spins, with its own PAW files and its own energies of the elements. It then searched each for a lower electronic state, with the spin free and the atoms held. The structures, the band edges, any change in a larger supercell and any hydrogen-like estimate are taken from the first calculation, so those aren't checked.", "levels_above_valence_band": {"(+5/+4)": {"VASP_eV": 0.06, "dft_eV": 0.12, "difference_as_percent_of_the_gap": 2.8}, "(+4/+3)": {"VASP_eV": 0.46, "dft_eV": 0.5, "difference_as_percent_of_the_gap": 2.0}, "(+3/+2)": {"VASP_eV": 1.01, "dft_eV": 1.04, "difference_as_percent_of_the_gap": 1.1}, "(+2/+1)": {"VASP_eV": 1.86, "dft_eV": 1.86, "difference_as_percent_of_the_gap": 0.3}, "(+1/0)": {"VASP_eV": 1.9, "dft_eV": 1.91, "difference_as_percent_of_the_gap": 0.3}}, "formation_energy_from_the_elements_in_mid_gap": {"VASP_eV": 10.31, "dft_eV": 10.28, "difference_as_percent": -0.3}, "search_by_charge": {"+5": "It found no state more than 0.05 eV lower.", "+4": "It found no state more than 0.05 eV lower.", "+3": "It found no state more than 0.05 eV lower.", "+2": "It found no state more than 0.05 eV lower.", "+1": "It found no state more than 0.05 eV lower.", "0": "It found no state more than 0.05 eV lower."}}, "g0w0": {"method": "Our DFT code ran G₀W₀ from r²SCAN, without spin–orbit coupling, on the host's own cell, with a k-mesh of 6×6×6, and on the defect's closed shells, with the supercell's 72 sites and one k-point. A closed shell's quasiparticle gives the level with the atoms held, and our own code corrects that for the cell's size, taking its charge as a point. VASP's energy of the relaxation that follows is added where an electron leaves, and subtracted where one arrives. A level that takes several electrons at once is the mean of its steps. These levels weren't converged in the cell's size or checked against measurements, and a d or f level can depend strongly on the functional from which G₀W₀ starts.", "host's_gap_eV": 2.59, "levels": {"(+5/+4)": {"r²SCAN's_level_as_percent_of_HSE06's_gap": 2, "G₀W₀'s_level_above_its_valence_band_eV": -0.01, "as_percent_of_its_gap": -1, "steps": [{"from_charge": 5, "to_charge": 4, "G₀W₀'s_level_with_the_atoms_held_eV": 0.41, "r²SCAN's_relaxation_energy_eV": 0.46, "change_in_a_larger_supercell_eV": 0.03}]}, "(+4/+3)": {"r²SCAN's_level_as_percent_of_HSE06's_gap": 21, "G₀W₀'s_level_above_its_valence_band_eV": 0.35, "as_percent_of_its_gap": 14, "steps": [{"from_charge": 3, "to_charge": 4, "G₀W₀'s_level_with_the_atoms_held_eV": -0.2, "r²SCAN's_relaxation_energy_eV": 0.51, "change_in_a_larger_supercell_eV": 0.04}]}, "(+3/+2)": {"r²SCAN's_level_as_percent_of_HSE06's_gap": 45, "G₀W₀'s_level_above_its_valence_band_eV": 1.05, "as_percent_of_its_gap": 41, "steps": [{"from_charge": 3, "to_charge": 2, "G₀W₀'s_level_with_the_atoms_held_eV": 1.53, "r²SCAN's_relaxation_energy_eV": 0.39, "change_in_a_larger_supercell_eV": -0.09}]}, "(+2/+1)": {"r²SCAN's_level_as_percent_of_HSE06's_gap": 83, "doubt": "Our DFT code warned of this quasiparticle, or it mixes several of r²SCAN's orbitals.", "G₀W₀'s_level_above_its_valence_band_eV": 1.98, "as_percent_of_its_gap": 76, "steps": [{"from_charge": 1, "to_charge": 2, "G₀W₀'s_level_with_the_atoms_held_eV": 1.57, "r²SCAN's_relaxation_energy_eV": 0.33, "change_in_a_larger_supercell_eV": 0.08}]}}}}, "HSE06": {"method": {"name": "HSE06 supercell at one k-point, with the atoms relaxed from where r²SCAN left them after a search in PBEsol, and corrected for its size, with r²SCAN's changes of energy in a larger supercell of 144 atoms", "program": "Our DFT code, after the semilocal runs in VASP 6.6.1, with our own scripts for the search, the relaxations and the size correction", "known_error": "As it's run here, 22 levels of single acceptors were 0.12 eV from measured ones on average, or 29% of their mean depth. It gave no value for 2 more, which may be the harder ones. The tests of the method as it's run here weren't blind: the calculation, and our rules for which values count, were refined after results on those cases had been seen, though nothing was fitted to them."}, "values": {"host_band_gap_eV": 2.23, "stable_charges": [5, 4, 3, 2, 1, 0], "transition_levels": [{"charges": "+5/+4", "above_valence_band_eV": 0.04, "below_conduction_band_eV": 2.19}, {"charges": "+4/+3", "above_valence_band_eV": 0.2, "below_conduction_band_eV": 2.03}, {"charges": "+3/+2", "above_valence_band_eV": 1.02, "below_conduction_band_eV": 1.21}, {"charges": "+2/+1", "above_valence_band_eV": 1.73, "below_conduction_band_eV": 0.5}, {"charges": "+1/0", "above_valence_band_eV": 1.83, "below_conduction_band_eV": 0.39, "doubt": "One of its states may have a widely spread carrier, so it is less sure"}]}}, "DD-RSH-CAM": {"method": {"name": "DD-RSH-CAM supercell at one k-point, with the atoms relaxed from where r²SCAN left them after a search in PBEsol, and corrected for its size, with r²SCAN's changes of energy in a larger supercell of 144 atoms", "program": "Our DFT code, after the semilocal runs in VASP 6.6.1, with our own scripts for the search, the relaxations and the size correction", "known_error": "As it's run here, 20 levels of single acceptors were 0.53 eV from measured ones on average, or 122% of their mean depth, and mostly too deep. We count that as a miss. It gave no value for 4 more, which may be the harder ones. The tests of the method as it's run here weren't blind: the calculation, and our rules for which values count, were refined after results on those cases had been seen, though nothing was fitted to them."}, "values": {"stable_charges": null, "transition_levels": null}}}, "agreement": "The functionals r²SCAN and HSE06 agree that this defect can turn positive (a donor level), and that it is stable at a charge of +5, +4, +3, +2, +1 and 0. A level counts here however deep it is, and needn't dope the crystal. The defect has no settled list of charges in DD-RSH-CAM. Of the levels that can be compared, (+4/+3) differs most: r²SCAN and HSE06 put it 21% and 9% of the way up their gaps, and differ by 12% of the gap. Levels that aren't settled in DD-RSH-CAM are left out of this comparison, and may differ more. These results aren't independent: the hybrids start from r²SCAN's structures and spins, or from each other's, and try no other charge, and r²SCAN takes HSE06's band edges.", "formation_energy_from_the_elements_in_mid_gap": {"about": "The guest comes from its element at 0 K, and any atom that it replaces returns to its own, so no compound limits their chemical potentials. The Fermi level is in the middle of HSE06's gap, and each method has its own lowest charge there. The elements have r²SCAN's structures and magnetic orders in each method, but for weak moments and moves worth under 0.05 eV, and any change that r²SCAN found in a larger supercell is added in each. Unless it's noted otherwise, the r²SCAN and rev-vdW-DF2 values are VASP's, shifted by our DFT code's difference from it on single points in r²SCAN. The HSE06 value comes from the same code and supercells as its levels, with no dispersion forces. The rev-vdW-DF2 value comes from single points in VASP on r²SCAN's structures and spins, at each charge within 0.5 eV of the lowest in r²SCAN. HSE06's and rev-vdW-DF2's formation energies haven't been checked against measurements. HSE06's value rests on elemental La, and a hybrid is poorly suited to a metal with partly filled d bands.", "r²SCAN": {"program": "VASP, shifted towards our DFT code", "charge": 2, "energy_eV": 10.28}, "HSE06": {"program": "our DFT code", "charge": 2, "energy_eV": 10.36, "by_charge_with_fermi_level_at_valence_band_top_eV": {"+5": 6.87, "+4": 6.91, "+3": 7.11, "+2": 8.13, "+1": 9.86, "0": 11.69}}, "rev-vdW-DF2": {"program": "VASP, shifted towards our DFT code", "charge": 2, "energy_eV": 9.96}, "agreement": {"on_the_sign": "they agree", "spread_eV": 0.4, "spread_as_percent_of_the_mean_size": 4}}, "explaining_quantities": {"about": "These are for the first supercell, and the charges that came out stable, except those whose energy is only an estimate. Each functional relaxes from the last one's structure, and stops once it's predicted to gain under 8 meV more (16 in r²SCAN, after its first step), so distances may be a few hundredths of an Å off its own minimum, or still the last one's. One k-point can split bonds that should be equal, by as much as 6% for a soft centre in a narrow gap, and so a splitting of that size doesn't show a real distortion. A guest's move off its site may be false too. Orbitals are Kohn–Sham ones at the supercell's one k-point, which misses the band edges, and count from that functional's own valence-band top with no correction for the cell's charge, so they aren't transition levels. The nearest atoms needn't all be bonded.", "host_band_edges_on_r²SCAN's_structure_with_the_mean_potentials_aligned": {"r²SCAN": {"valence_band_top_eV": 0.0, "conduction_band_bottom_eV": 1.72}, "HSE06": {"valence_band_top_eV": -0.49, "conduction_band_bottom_eV": 1.74}}, "host_static_permittivity_in_r²SCAN_principal_values": [9.9, 9.9, 9.9], "r²SCAN": {"moments_and_shares": "within VASP's atomic spheres", "nearest_atoms_of_the_replaced_atom_Å": {"Si": [1.89, 1.89, 1.89, 1.89]}, "by_charge": {"+5": {"nearest_atoms_Å": {"Si": [2.64, 2.72, 2.79, 2.83], "C": [2.84, 2.87, 2.93, 2.97, 3.02, 3.06, 3.1, 3.21]}, "guest_off_its_site_Å": 0.28, "largest_move_of_a_host_atom_Å": 0.99, "the_cell's_moment_μB": 0, "highest_filled_orbital": {"eV": 0.41, "percent_on_the_guest": 8}, "lowest_empty_orbital": {"eV": 1.45, "percent_on_the_guest": 30}}, "+4": {"nearest_atoms_Å": {"Si": [2.64, 2.67, 2.71, 2.82, 3.18], "C": [2.65, 2.69, 2.73, 3.04, 3.09, 3.12, 3.19]}, "guest_off_its_site_Å": 0.53, "largest_move_of_a_host_atom_Å": 0.96, "the_cell's_moment_μB": 1, "moment_on_the_guest_μB": 0.24, "highest_filled_orbital": {"eV": 0.67, "percent_on_the_guest": 35}, "lowest_empty_orbital": {"eV": 1.45, "percent_on_the_guest": 23}}, "+3": {"nearest_atoms_Å": {"Si": [2.53, 2.54, 2.82, 2.83, 2.89, 2.89], "C": [2.58, 2.58, 2.58, 2.59, 3.1, 3.1]}, "guest_off_its_site_Å": 0.93, "largest_move_of_a_host_atom_Å": 1.05, "the_cell's_moment_μB": 0, "highest_filled_orbital": {"eV": 0.61, "percent_on_the_guest": 18}, "lowest_empty_orbital": {"eV": 1.76, "percent_on_the_guest": 36}}, "+2": {"nearest_atoms_Å": {"Si": [2.53, 2.54, 2.7, 2.77, 2.91, 2.99], "C": [2.59, 2.59, 2.67, 2.69, 3.03]}, "guest_off_its_site_Å": 0.83, "largest_move_of_a_host_atom_Å": 1.03, "the_cell's_moment_μB": 1, "moment_on_the_guest_μB": 0.22, "highest_filled_orbital": {"eV": 1.23, "percent_on_the_guest": 36}, "lowest_empty_orbital": {"eV": 1.99, "percent_on_the_guest": 24}}, "+1": {"nearest_atoms_Å": {"Si": [2.53, 2.54, 2.6, 2.77, 2.87, 3.13], "C": [2.54, 2.56, 2.83, 2.84, 2.85]}, "guest_off_its_site_Å": 0.81, "largest_move_of_a_host_atom_Å": 1.0, "the_cell's_moment_μB": 0, "highest_filled_orbital": {"eV": 1.54, "percent_on_the_guest": 38}, "lowest_empty_orbital": {"eV": 2.1, "percent_on_the_guest": 18}}, "0": {"nearest_atoms_Å": {"Si": [2.53, 2.56, 2.58, 2.75, 2.87, 3.16], "C": [2.54, 2.55, 2.81, 2.86, 2.87]}, "guest_off_its_site_Å": 0.81, "largest_move_of_a_host_atom_Å": 0.98, "the_cell's_moment_μB": 1, "moment_on_the_guest_μB": 0.07, "highest_filled_orbital": {"eV": 1.91, "percent_on_the_guest": 16}, "lowest_empty_orbital": {"eV": 2.36, "percent_on_the_guest": 22}}}}, "HSE06": {"moments_and_shares": "Hirshfeld's and Voronoi's, in our DFT code", "nearest_atoms_of_the_replaced_atom_Å": {"Si": [1.89, 1.89, 1.89, 1.89]}, "by_charge": {"+5": {"nearest_atoms_Å": {"Si": [2.63, 2.72, 2.8, 2.83], "C": [2.82, 2.86, 2.93, 2.96, 3.0, 3.05, 3.1, 3.21]}, "guest_off_its_site_Å": 0.3, "largest_move_of_a_host_atom_Å": 1.0, "the_cell's_moment_μB": 0, "highest_filled_orbital": {"eV": 0.79, "percent_on_the_guest": 3}, "lowest_empty_orbital": {"eV": 2.12, "percent_on_the_guest": 14}}, "+4": {"nearest_atoms_Å": {"C": [2.63, 2.67, 2.71, 3.05, 3.09, 3.13, 3.19], "Si": [2.64, 2.67, 2.71, 2.83, 3.16]}, "guest_off_its_site_Å": 0.55, "largest_move_of_a_host_atom_Å": 0.97, "the_cell's_moment_μB": 1, "moment_on_the_guest_μB": 0.29, "highest_filled_orbital": {"eV": 0.85, "percent_on_the_guest": 3}, "lowest_empty_orbital": {"eV": 2.05, "percent_on_the_guest": 13}}, "+3": {"nearest_atoms_Å": {"Si": [2.52, 2.55, 2.81, 2.81, 2.9, 2.9], "C": [2.58, 2.58, 2.59, 2.59, 3.08, 3.09]}, "guest_off_its_site_Å": 0.93, "largest_move_of_a_host_atom_Å": 1.05, "the_cell's_moment_μB": 0, "highest_filled_orbital": {"eV": 0.9, "percent_on_the_guest": 7}, "lowest_empty_orbital": {"eV": 2.44, "percent_on_the_guest": 18}}, "+2": {"nearest_atoms_Å": {"Si": [2.53, 2.55, 2.69, 2.77, 2.9, 2.99], "C": [2.58, 2.59, 2.68, 2.69, 3.02]}, "guest_off_its_site_Å": 0.84, "largest_move_of_a_host_atom_Å": 1.03, "the_cell's_moment_μB": 1, "moment_on_the_guest_μB": 0.26, "highest_filled_orbital": {"eV": 1.41, "percent_on_the_guest": 20}, "lowest_empty_orbital": {"eV": 2.59, "percent_on_the_guest": 13}}, "+1": {"nearest_atoms_Å": {"C": [2.53, 2.54, 2.81, 2.84, 2.85], "Si": [2.54, 2.55, 2.58, 2.77, 2.86, 3.14]}, "guest_off_its_site_Å": 0.82, "largest_move_of_a_host_atom_Å": 1.0, "the_cell's_moment_μB": 0, "highest_filled_orbital": {"eV": 1.66, "percent_on_the_guest": 20}, "lowest_empty_orbital": {"eV": 2.73, "percent_on_the_guest": 8}}, "0": {"nearest_atoms_Å": {"C": [2.53, 2.53, 2.77, 2.88, 2.88], "Si": [2.55, 2.56, 2.56, 2.77, 2.86, 3.16]}, "guest_off_its_site_Å": 0.82, "largest_move_of_a_host_atom_Å": 0.98, "the_cell's_moment_μB": 1, "moment_on_the_guest_μB": 0.07, "highest_filled_orbital": {"eV": 2.14, "percent_on_the_guest": 7}, "lowest_empty_orbital": {"eV": 2.9, "percent_on_the_guest": 8}}}}, "DD-RSH-CAM": {"moments_and_shares": "Hirshfeld's and Voronoi's, in our DFT code", "nearest_atoms_of_the_replaced_atom_Å": {"Si": [1.89, 1.89, 1.89, 1.89]}, "by_charge": {"+5": {"is_settled": false, "nearest_atoms_Å": {"Si": [2.64, 2.72, 2.8, 2.83], "C": [2.82, 2.86, 2.93, 2.96, 3.01, 3.05, 3.1, 3.21]}, "guest_off_its_site_Å": 0.3, "largest_move_of_a_host_atom_Å": 1.0, "the_cell's_moment_μB": 0, "highest_filled_orbital": {"eV": 0.75, "percent_on_the_guest": 2}, "lowest_empty_orbital": {"eV": 2.4, "percent_on_the_guest": 13}}, "+4": {"is_settled": false, "nearest_atoms_Å": {"C": [2.63, 2.67, 2.71, 3.05, 3.09, 3.13, 3.19], "Si": [2.64, 2.67, 2.71, 2.83, 3.16]}, "guest_off_its_site_Å": 0.55, "largest_move_of_a_host_atom_Å": 0.96, "the_cell's_moment_μB": 1, "moment_on_the_guest_μB": 0.28, "highest_filled_orbital": {"eV": 0.82, "percent_on_the_guest": 16}, "lowest_empty_orbital": {"eV": 2.33, "percent_on_the_guest": 14}}, "+3": {"is_settled": false, "nearest_atoms_Å": {"Si": [2.53, 2.55, 2.81, 2.82, 2.9, 2.9], "C": [2.58, 2.58, 2.59, 2.59, 3.09, 3.09]}, "guest_off_its_site_Å": 0.92, "largest_move_of_a_host_atom_Å": 1.05, "the_cell's_moment_μB": 0, "highest_filled_orbital": {"eV": 0.87, "percent_on_the_guest": 7}, "lowest_empty_orbital": {"eV": 2.72, "percent_on_the_guest": 16}}, "+2": {"is_settled": false, "nearest_atoms_Å": {"Si": [2.54, 2.55, 2.69, 2.78, 2.9, 3.0], "C": [2.58, 2.58, 2.69, 2.7, 3.01]}, "guest_off_its_site_Å": 0.83, "largest_move_of_a_host_atom_Å": 1.03, "the_cell's_moment_μB": 1, "moment_on_the_guest_μB": 0.25, "highest_filled_orbital": {"eV": 1.42, "percent_on_the_guest": 19}, "lowest_empty_orbital": {"eV": 2.85, "percent_on_the_guest": 13}}, "+1": {"is_settled": false, "nearest_atoms_Å": {"C": [2.54, 2.54, 2.8, 2.85, 2.85], "Si": [2.55, 2.55, 2.58, 2.78, 2.86, 3.15]}, "guest_off_its_site_Å": 0.82, "largest_move_of_a_host_atom_Å": 1.0, "the_cell's_moment_μB": 0, "highest_filled_orbital": {"eV": 1.64, "percent_on_the_guest": 20}, "lowest_empty_orbital": {"eV": 3.01, "percent_on_the_guest": 8}}, "0": {"is_settled": false, "nearest_atoms_Å": {"C": [2.53, 2.53, 2.77, 2.89, 2.89], "Si": [2.55, 2.56, 2.56, 2.77, 2.86, 3.15, 3.16]}, "guest_off_its_site_Å": 0.82, "largest_move_of_a_host_atom_Å": 0.98, "the_cell's_moment_μB": 1, "moment_on_the_guest_μB": 0.08, "highest_filled_orbital": {"eV": 2.14, "percent_on_the_guest": 7}, "lowest_empty_orbital": {"eV": 3.16, "percent_on_the_guest": 8}}}}}, "structure": {"host": {"relaxed_in": "r²SCAN", "relaxed_by": "our DFT code", "cell": {"a": 4.357}, "sites": [["Si", "4a", 0, 0, 0], ["C", "4c", 0.25, 0.25, 0.25]], "starting_structure": "a measured one from the Crystallography Open Database"}, "defect_in_r²SCAN": {"supercell_vectors_Å": [[0.0, -4.357, 8.713], [8.713, 0.0, 4.357], [-4.357, 8.713, 0.0]], "the_16_nearest_atoms_from_the_guest_by_charge_Å": {"+5": [["Si", 1.38, -1.57, 1.61], ["Si", 1.3, 1.7, -1.68], ["Si", -1.81, -1.41, -1.58], ["Si", -1.8, 1.63, 1.45], ["C", 1.92, -2.09, -0.07], ["C", 1.93, 0.11, 2.12], ["C", 1.91, 0.07, -2.22], ["C", 1.92, 2.26, -0.06], ["C", -0.29, -2.1, 2.14], ["C", -0.26, -2.09, -2.22], ["C", -0.23, 2.26, 2.11], ["C", -2.44, -2.09, -0.02], ["C", -2.44, 0.09, 2.13], ["C", -0.3, 2.3, -2.27], ["C", -2.46, 0.12, -2.25], ["C", -2.46, 2.28, -0.1]], "+4": [["Si", 1.23, -1.91, 1.35], ["C", 1.83, -0.23, 1.9], ["Si", 1.19, 1.36, -1.96], ["C", 1.82, 1.95, -0.32], ["Si", -1.98, 1.36, 1.25], ["C", -0.35, 1.95, 1.87], ["Si", -1.71, -1.54, -1.63], ["C", 1.82, -2.42, -0.31], ["C", 1.82, -0.26, -2.48], ["C", -0.42, -2.43, 1.92], ["Si", 2.96, 0.86, 0.78], ["C", -2.56, -0.23, 1.89], ["Si", 0.73, 0.87, 3.01], ["C", -0.42, 1.98, -2.51], ["Si", 0.73, 3.08, 0.77], ["C", -2.58, 1.98, -0.34]], "+3": [["Si", 0.7, -1.69, 1.74], ["Si", 0.69, 1.7, -1.75], ["C", 1.34, 0.01, 2.21], ["C", 1.32, -2.22, 0.04], ["C", 1.32, 0.0, -2.22], ["C", 1.33, 2.22, -0.05], ["Si", -2.31, 1.17, 1.13], ["Si", -2.32, -1.14, -1.15], ["Si", 2.43, -1.1, -1.1], ["Si", 2.44, 1.12, 1.08], ["C", -0.92, 2.11, 2.07], ["C", -0.95, -2.09, -2.08], ["C", -0.97, -2.22, 2.24], ["C", -0.97, 2.25, -2.25], ["Si", 0.15, -3.26, -1.05], ["Si", 0.17, 1.1, 3.25]], "+2": [["Si", 1.6, -1.79, 0.79], ["Si", -1.76, 1.66, 0.77], ["C", 2.16, -0.1, 1.42], ["C", -0.07, 2.17, 1.42], ["C", -0.1, -2.27, 1.42], ["C", -2.3, -0.02, 1.4], ["Si", 1.09, 1.13, -2.2], ["Si", -1.27, -1.22, -2.14], ["Si", 1.03, 1.04, 2.51], ["Si", -1.18, -1.13, 2.5], ["C", 2.06, 2.06, -0.84], ["C", -2.25, -2.2, -0.82], ["C", 2.15, -2.3, -0.88], ["C", -2.33, 2.19, -0.88], ["Si", 3.2, 1.0, 0.25], ["Si", 1.01, 3.21, 0.25]], "+1": [["Si", 1.43, -1.91, 0.86], ["Si", -1.89, 1.49, 0.82], ["C", 2.03, -0.24, 1.51], ["C", -0.22, 2.06, 1.5], ["Si", 0.98, 1.06, -2.17], ["Si", -1.43, -1.36, -1.95], ["C", -0.26, -2.4, 1.47], ["C", -2.43, -0.17, 1.46], ["C", 1.93, 1.94, -0.76], ["Si", 0.88, 0.9, 2.58], ["Si", -1.32, -1.25, 2.55], ["Si", 3.07, 0.87, 0.33], ["Si", 0.87, 3.08, 0.33], ["C", 2.0, -2.44, -0.8], ["C", -2.47, 2.06, -0.81], ["C", -2.45, -2.4, -0.74]], "0": [["Si", 1.41, -1.91, 0.88], ["C", 2.01, -0.24, 1.53], ["C", -0.25, 2.03, 1.52], ["Si", -1.93, 1.44, 0.87], ["Si", 0.98, 1.02, -2.16], ["Si", -1.43, -1.37, -1.91], ["C", 1.92, 1.91, -0.74], ["C", -0.27, -2.43, 1.49], ["Si", 0.86, 0.88, 2.59], ["C", -2.45, -0.23, 1.48], ["Si", -1.33, -1.29, 2.56], ["Si", 0.85, 3.05, 0.36], ["Si", 3.05, 0.85, 0.35], ["C", 1.99, -2.46, -0.78], ["C", -2.48, 2.02, -0.78], ["C", -2.47, -2.44, -0.72]]}}}, "notes": {"on all the methods": ["Charges from +7 to −1 were calculated, in a supercell of 72 atoms whose images lie 9.7 Å apart. There, at one mean-value k-point, away from Γ, VASP relaxed 112 defect structures with PBEsol, and then, with r²SCAN, the best at each charge that the defect held. A relaxation stops, often at its first step in the second functional, once it is predicted to gain under 4 meV more in the first or 8 meV in the second (16 after its first step), and that gain is counted. One that runs out of steps may have up to 50 meV left. The size correction (after Kumagai and Oba) uses a static permittivity of 9.9. Of the structures in PBEsol, 64 began from random distortions, at charges of +5, +4, +3, +2, +1 and 0. Where PBEsol left other forms near the best there, the lowest few were relaxed in r²SCAN too. Last, eight in PBEsol began from the best structure of a nearby charge. That stage found no clearly lower state that is counted. Since the first supercell's size can decide between close structures, six more of them, at charges of +4, +3, +1 and 0, were relaxed in r²SCAN in a larger one too. Of those, one gave no usable energy. No clearly lower state came of that. Its best at +7 and +6 was so far from stable in PBEsol that it was taken no further.", "At a charge of +1 the larger supercell changed the energy by far more than is usual, so the two cells may have relaxed to different structures, and the energies and levels there are less sure.", "Every value leaves out spin–orbit coupling, which in r²SCAN hardly changes the host's gap.", "The host was relaxed with its symmetry kept. On a coarser k-mesh that both codes took, VASP's gap with the supercell's PAW files differs from our DFT code's in HSE06 by +0.004 eV (+0.2%), and in DD-RSH-CAM by +0.025 eV (+1.0%).", "DD-RSH-CAM's share of exact exchange comes from the electronic permittivity in r²SCAN, and wasn't made self-consistent. Fitted to the screening in the random-phase approximation on r²SCAN's bands, its inverse range is 1.45 Å⁻¹.", "The search can still miss a lower structure. In 91 settled defects of a random sample, twelve further random starting structures at each charge that they held lowered the least energy at some Fermi level by over 0.1 eV in 11, in r²SCAN's first supercell. The median of those falls was 0.4 eV (17% of the gap), and the largest 1.9 eV. Counting unstable charges too, 27 of 424 states fell by over 0.1 eV. This record's values include no such further random structures.", "To scale any error here, 0.1 eV is 4.5% of this crystal's gap in HSE06. The tests and other runs of ours that the methods' notes cite mostly used earlier builds of the programs."], "on r²SCAN": ["Aligned by the mean electrostatic potential, HSE06's valence-band top lies 0.49 eV below r²SCAN's, and its conduction-band bottom 0.01 eV above r²SCAN's, whose gap is 1.72 eV with the supercell's settings. Unless it is said below, a deep level stays put while those edges move, so its depth changes by that edge's shift.", "With r²SCAN, VASP also relaxed the states that are stable or nearly so in a larger supercell, of 144 atoms whose images lie 12.7 Å apart, and corrected them likewise. That changed their energies by +0.52 eV at +5, +0.55 eV at +4, +0.59 eV at +3, +0.50 eV at +2, +0.58 eV at +1 and +0.14 eV at 0. The results include those changes, while the structures are the first cell's. Any other charge takes the change of the nearest one that was repeated. Counting from the valence-band top, the first cell alone gave (+5/+4) at 0.02 eV; (+4/+3) at 0.41 eV; (+3/+2) at 1.10 eV; (+2/+1) at 1.78 eV; (+1/0) shallow, about 0.041 eV from the conduction-band bottom by a hydrogen-like model. A still larger cell might move (+1/0) and the formation energy by up to as much again, either way.", "At a charge of 0 the electron has a wide orbital made of the band's own states, so that electron's energy is counted from the conduction-band bottom, and moves with it from r²SCAN to HSE06.", "At a charge of 0, with one unpaired electron and 56% of the atoms' spin on two Si and one La, it has 5 Si at 2.53 to 2.87 Å and 5 C at 2.54 to 2.87 Å, where C had 4 Si at 1.89 Å, and lies 0.8 Å off the site, and 2 Si atoms have moved 1.0 Å away from the defect's site. At a charge of +1, it has 5 Si at 2.53 to 2.87 Å and 5 C at 2.54 to 2.85 Å, where C had 4 Si at 1.89 Å, and lies 0.8 Å off the site, and 2 Si atoms have moved 1.0 Å away from the defect's site. At a charge of +2, with one unpaired electron and 70% of the atoms' spin on one La and two Si, it has 6 Si at 2.53 to 2.99 Å and 5 C at 2.59 to 3.03 Å, where C had 4 Si at 1.89 Å and 1 C at 3.08 Å, and lies 0.8 Å off the site, and 2 Si atoms have moved 1.0 Å away from the defect's site. At a charge of +3, it has 6 Si at 2.53 to 2.89 Å and 4 C at 2.58 Å, where C had 4 Si at 1.89 Å, and lies 0.9 Å off the site, and 2 Si atoms have moved 1.0 Å away from the defect's site. At a charge of +4, with one unpaired electron and 67% of the atoms' spin on one La and one Si, it has 6 Si at 2.64 to 3.22 Å and 7 C at 2.65 to 3.19 Å, where C had 4 Si at 1.89 Å and 4 C at 3.08 Å, and lies 0.5 Å off the site, and 3 Si atoms have moved 0.9 to 1.0 Å away from the defect's site.", "Where La has a partly filled d or f shell, its levels are less sure, since r²SCAN misplaces such a shell. That near the valence-band top, and at so high a charge, (+5/+4) may not lie in the gap at all, given the error of the correction for the cell's size. At a charge of +5 the correction for the cell's size is 6.8 eV. It takes the charge as a point, and hasn't been tested here at so high a charge, so what rests on that state is less sure than usual.", "With the Fermi level at the valence-band top, the formation energy is 15.58 eV at a charge of −1. By these runs that charge is never stable, and in a larger cell the defect may not keep it.", "The supercell's shape and volume were held, and the strain around this La reaches its images, so the formation energies may be too high or too low.", "The level (+1/0) is probably shallow, since nearly all of its depth is the correction for the cell's size. The size correction reaches 6.8 eV in the first supercell, so the energy at a charge of +5, +4, +3 and +2 is less sure. The level (+5/+4) lies inside r²SCAN's own valence band, and would leave the gap if it moved with that edge to HSE06's. The level (+4/+3) lies inside r²SCAN's own valence band, and would leave the gap if it moved with that edge to HSE06's. The charge +1 is stable by only 0.02 eV, which is within this method's error, so it may not be stable at all. Its structure at a charge of +5 isn't described here, and may differ by bonds that are broken or made.", "The chemical potentials rest on energies at 0 K in r²SCAN, by our DFT code, of the elements, the host and any competing phases, each relaxed within its symmetry and searched for lower magnetic states in small cells. Those phases were picked from lists of known and predicted crystals by earlier calculations and learned potentials' estimates, so one may have been missed. Unmeasured cells that seem to be only the host with a little of the guest weren't counted.", "The potentials depend on a compound of which our lists have no measured structure. If it isn't really so stable, the defect would usually cost less.", "Only the nearest neighbours are listed, so longer bonds may be left out."], "on HSE06": ["Our DFT code then relaxed the perfect cell and nine of the defect's structures in HSE06, on the same lattice. The perfect cell's atoms hardly moved. The valence-band top is the perfect cell's highest level, moved by HSE06's step from its k-point to the true top, and the gap of 2.2 eV is HSE06's by our DFT code.", "A carrier is widely spread in the hybrid. Such an electron's level is less sure, and for interstitial 3d metals in Si has come out too shallow.", "At each structure's end our DFT code searched for a lower electronic state, with the net spin free. The atoms were held in that search, so it can miss a state that is lower only once they have moved. For the states that count it found none more than 0.03 eV lower.", "With r²SCAN, VASP also relaxed the states that are stable or nearly so in a larger supercell, of 144 atoms whose images lie 12.7 Å apart, and corrected them likewise. That changed their energies by +0.52 eV at +5, +0.55 eV at +4, +0.59 eV at +3, +0.50 eV at +2, +0.58 eV at +1 and +0.14 eV at 0. HSE06 wasn't run in that cell, and its energies at those charges are given the same changes. A still larger cell might move a level by up to as much again, either way. Any other charge takes the change of the nearest one that was repeated.", "As the Fermi level rises through the gap, the defect's charge goes from +5 to +4, then +3, then +2, then +1, then 0. (+5/+4) lies 0.04 eV above the valence-band top and 2.19 eV below the conduction-band bottom. (+4/+3) lies 0.20 eV above the valence-band top and 2.03 eV below the conduction-band bottom. (+3/+2) lies 1.02 eV above the valence-band top and 1.21 eV below the conduction-band bottom. (+2/+1) lies 1.73 eV above the valence-band top and 0.50 eV below the conduction-band bottom. (+1/0) lies 1.83 eV above the valence-band top and 0.39 eV below the conduction-band bottom. No negative state was found to be stable in the gap (though the crossing (0/−1) lies only 0.48 eV inside the conduction band).", "Counting from the valence-band top, the study from r²SCAN's energies, in the same gap, has (+5/+4) at 0.06 eV; (+4/+3) at 0.46 eV; (+3/+2) at 1.01 eV; (+2/+1) at 1.86 eV; (+1/0) at 1.90 eV.", "At a charge of 0, with one unpaired electron and 36% of the atoms' spin on two Si and one La, it has 5 C at 2.53 to 2.88 Å and 5 Si at 2.55 to 2.86 Å, where C had 4 Si at 1.89 Å and 1 C at 3.08 Å, and lies 0.8 Å off the site, and 2 Si atoms have moved 1.0 Å away from the defect's site. At a charge of +1, it has 5 C at 2.53 to 2.85 Å and 5 Si at 2.54 to 2.86 Å, where C had 4 Si at 1.89 Å, and lies 0.8 Å off the site, and 2 Si atoms have moved 1.0 Å away from the defect's site. At a charge of +2, with one unpaired electron and 62% of the atoms' spin on one La and two Si, it has 6 Si at 2.53 to 2.99 Å and 5 C at 2.58 to 3.02 Å, where C had 4 Si at 1.89 Å and 1 C at 3.08 Å, and lies 0.8 Å off the site, and 2 Si atoms have moved 1.0 Å away from the defect's site. At a charge of +3, it has 6 Si at 2.52 to 2.90 Å and 4 C at 2.58 Å, where C had 4 Si at 1.89 Å, and lies 0.9 Å off the site, and 2 Si atoms have moved 1.0 to 1.1 Å away from the defect's site. At a charge of +4, with one unpaired electron and 57% of the atoms' spin on one Si and one La, it has 7 C at 2.63 to 3.19 Å and 6 Si at 2.64 to 3.20 Å, where C had 4 Si at 1.89 Å and 4 C at 3.08 Å, and lies 0.6 Å off the site, and 3 Si atoms have moved 0.9 to 1.0 Å away from the defect's site.", "The defect's own relaxation in HSE06 gained 0.02 eV at +5, 0.01 eV at +4, 0.02 eV at +3, 0.02 eV at +2, 0.03 eV at +1, 0.01 eV at 0 and 0.03 eV at −1. At a charge of 0 a carrier has a wide orbital, which in so small a cell gains up to 0.18 eV too much by exchange with itself, so it may be bound that much less.", "Where La has a partly filled d or f shell, its levels are less sure, since its starting structures and spins come from semilocal functionals, and a hybrid too can misplace such a shell. That near the valence-band top, and at so high a charge, (+5/+4) and (+4/+3) may not lie in the gap at all, given the error of the correction for the cell's size. At a charge of +5 the correction for the cell's size is 5.2 eV. It takes the charge as a point, and hasn't been tested here at so high a charge, so what rests on that state is less sure than usual.", "The charges +4 and +1 are stable by 0.08 eV at most, which is within this method's error, so they may not all be stable.", "Only the nearest neighbours are listed, so longer bonds may be left out."], "on DD-RSH-CAM": ["Our DFT code then relaxed the perfect cell and nine of the defect's structures in DD-RSH-CAM, on the same lattice. The perfect cell's atoms hardly moved. The valence-band top is the perfect cell's highest level, moved by DD-RSH-CAM's step from its k-point to the true top, and the gap of 2.4 eV is DD-RSH-CAM's by our DFT code. DD-RSH-CAM's share of exact exchange falls from 100% at short range to 15% at long range, which is the inverse of the crystal's electronic permittivity, and is half way between at 0.3 Å.", "At each structure's end our DFT code searched for a lower electronic state, with the net spin free. The atoms were held in that search, so it can miss a state that is lower only once they have moved. For the states that count it found none more than 0.03 eV lower.", "With r²SCAN, VASP also relaxed the states that are stable or nearly so in a larger supercell, of 144 atoms whose images lie 12.7 Å apart, and corrected them likewise. That changed their energies by +0.52 eV at +5, +0.55 eV at +4, +0.59 eV at +3, +0.50 eV at +2, +0.58 eV at +1 and +0.14 eV at 0. DD-RSH-CAM wasn't run in that cell, and its energies at those charges are given the same changes. A still larger cell might move a level by up to as much again, either way. Any other charge takes the change of the nearest one that was repeated.", "Its levels in DD-RSH-CAM aren't settled, since at a charge of 0 a carrier has a wide orbital, which in so small a cell gains up to 0.3 eV too much by exchange with itself.", "Counting from the valence-band top, the study from r²SCAN's energies, in HSE06's gap of 2.2 eV, has (+5/+4) at 0.06 eV; (+4/+3) at 0.46 eV; (+3/+2) at 1.01 eV; (+2/+1) at 1.86 eV; (+1/0) at 1.90 eV. That puts (+5/+4) 2.17 eV, (+4/+3) 1.77 eV, (+3/+2) 1.22 eV, (+2/+1) 0.37 eV and (+1/0) 0.32 eV below HSE06's conduction-band bottom.", "These further numbers aren't settled. By DD-RSH-CAM's own states, at +5, +4, +3, +2, +1, 0 and −1, (+5/+4) lies 0.19 eV above the valence-band top, (+4/+3) lies 0.34 eV above the valence-band top, (+3/+2) lies 1.17 eV above the valence-band top, (+2/+1) lies 0.61 eV below the conduction-band bottom and (+1/0) lies 0.47 eV below the conduction-band bottom. The energy of so spread an electron depends on the cell. At its one k-point, the perfect crystal's lowest empty level lies 0.74 eV above the conduction-band bottom, and the electron gains up to 0.31 eV by exchange with itself."]}, "run_times": ["HSE06 single point, with a search for lower states, in our DFT code (72 atoms): 85 s on 8 vCPUs (AMD EPYC).", "HSE06 relaxation, with a search for lower states, in our DFT code (72 atoms): 34 s on 8 vCPUs (AMD EPYC).", "HSE06 band edges of the host in our DFT code (2 atoms): 5 s on 16 vCPUs (AMD EPYC).", "HSE06 relaxation, with a search for lower states, in our DFT code, 9 runs (72 atoms): 11 to 36 s each on one H200.", "DD-RSH-CAM single point, with a search for lower states, in our DFT code (72 atoms): 107 s on 8 vCPUs (AMD EPYC).", "DD-RSH-CAM relaxation, with a search for lower states, in our DFT code (72 atoms): 48 s on 8 vCPUs (AMD EPYC).", "DD-RSH-CAM band edges of the host in our DFT code (2 atoms): 7 s on 16 vCPUs (AMD EPYC).", "DD-RSH-CAM relaxation, with a search for lower states, in our DFT code, 9 runs (72 atoms): 16 to 62 s each on one H200.", "HSE06 single point of a reference in our DFT code, 2 runs (4 atoms): 16 to 84 s each on 8 vCPUs (AMD EPYC).", "r²SCAN single point, with a search for lower states, in our DFT code, 7 runs (72 atoms): 36 to 111 s each on 8 vCPUs (AMD EPYC, Intel Xeon).", "r²SCAN single point of a reference in our DFT code, 2 runs (4 atoms): 4 to 6 s each on 8 vCPUs (AMD EPYC).", "G₀W₀ of the host in our DFT code (2 atoms): 5 s on 16 vCPUs (AMD EPYC).", "G₀W₀ of a doped supercell in our DFT code, 3 runs (72 atoms): 46 to 103 s each on 16 vCPUs (AMD EPYC)."]}